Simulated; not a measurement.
{"step": "CO* → C* + O*", "face": "C54-TiSi₂(111)", "about": "Part of a network of reactions for the thermal atomic layer deposition of TiSi2 on itself. The slab was cut from the crystal at rev-vdW-DF2's lattice (a = 4.805, b = 8.267, c = 8.541 Å), and is 6.9 Å thick, with its lowest 42% of atoms held and Si outermost. In rev-vdW-DF2 it had the lowest surface energy of 26 endings of 9 low-index faces that aren't polar, each in its smallest cell, at chemical potentials midway between those of the film's equilibria with its two neighbouring solids. In rev-vdW-DF2's tests of this slab with Cl, CO and an adatom, a finer k-mesh than the energies' moved an energy of adsorption by up to 0.01 eV (1.1%), a wider cell (where the site was the same) by 0.006 eV (0.5%), and more held layers by 0.04 eV (3.5%), where the percentages are of those energies' mean size. The film is taken to be this form of the crystal, though it may grow in another, or be amorphous.", "method": "Plane-wave PAW DFT in our DFT code. rev-vdW-DF2 made the structures and vibrations, from starts that learned potentials proposed, and r²SCAN+rVV10, optB88-vdW and RPBE are single points on those structures. optB88-vdW is close kin to rev-vdW-DF2, so their agreement shows little, and RPBE has no dispersion, so it binds large fragments too weakly. A star marks what is adsorbed. Each fragment is alone in its cell on a clean face, where a film that grows is crowded and rough. Energies are electronic, with no zero-point energy unless they say so. The slab is Ti24Si48, with its lowest 30 atoms held, in a cell of 1.36 nm² by 20 Å, with a dipole correction. Its k-mesh is 2×2 shifted for structures and 3×3 for energies, which are extrapolated from a Gaussian smearing of 0.2 eV. Each energy had a search for lower electronic states. rev-vdW-DF2's also tested for a magnet, and the other methods have spin only where it found one. Wavenumbers are with the slab held still, so by the reduced mass the stretch of a bond to one of its atoms is too low, by up to about half where that atom is much the lighter. Reactants and products are each at their lowest found, and apart, from runs that aren't among those timed here. Free molecules and solids were relaxed in rev-vdW-DF2 too, in cells and meshes of their own, and each method has one cutoff for them and the slab. Atoms count as bonded within 1.22 times the sum of their covalent radii plus 0.1 Å, and hollows of different stacking aren't told apart.", "search": "The learned potential PET-MAD began 18 scans and 40 guesses with the bonds half made, and refined the lowest, which it also tried at 24 other places. Another learned potential climbed from 32 copies of the lowest tops. DFT tried 1 of the lowest paths, and a lower one may exist. Moves between sites and conformers are taken to be faster than the step. One calculator jumped between all these structures, which is the likely cause of any warning on its trajectory's energy.", "known_errors": ["Against 15 barriers of small molecules on Ru, Rh, Ir and NiAl, derived from measurements (three are those of functionals that match molecular beams, one of them RPBE), the mean absolute error was 0.41 eV (46% of the mean size) in rev-vdW-DF2, 0.50 (55%) in r²SCAN+rVV10, 0.35 (39%) in optB88-vdW and 0.16 (18%) in RPBE. On average rev-vdW-DF2 put the 7 from the gas 0.56 eV (77%) too low, the 5 splittings on the surface 0.29 eV (31%) too low and the 3 recombinations 0.28 eV (22%) too high. In rev-vdW-DF2, 29 differences between them of over 0.2 eV (0.87 on average) were 58% off, and 86% had the right sign. So rev-vdW-DF2 missed our pass mark (0.2 eV and 25%, with differences under 50% off and 85% right in sign). RPBE met it. Trends between faces are barely tested. No measured case had a halogen, a precursor or a large ligand, or was on Mo or a silicide.", "A random 162 steps were searched again on PET-MAD alone, about three times as hard and from another seed. In rev-vdW-DF2 its top was over 0.1 eV lower (about 14% of a typical barrier) in 24, and that much higher in 11. Only 10 of the lower ones were converged saddles that lead to the products, and those were at most 0.5 eV lower.", "As a test of the program alone, VASP made r²SCAN+rVV10 single points on the same structures for 1099 steps of smaller fragments without spin. Its barriers differed from our DFT code's by a mean 0.004 eV (0.6% of their mean size), and by at most 0.03."], "outcome": "On the lowest proposed path DFT couldn't converge this step's saddle, so the barrier is only an estimate, which may be too high or too low. The top is no stationary point: DFT relaxed it with its reacting coordinates held where PET-MAD's path was highest, and with springs on any other bond within the adsorbate that was about to part. ", "reaction_energy_eV": {"rev-vdW-DF2": -1.02, "r²SCAN+rVV10": -1.06, "optB88-vdW": -1.07, "RPBE": -0.66, "range": "0.41 eV, 43% of their mean size (0.05 eV without RPBE)", "signs": "agree"}, "in_rev-vdW-DF2": {"apart": {"CO*": "C to 1 Ti", "C*": "C to 3 Si and 2 Ti", "O*": "O to 1 Si and 1 Ti"}, "at_the_top": {"bonds_to_the_slab_Å": {"C1–Si(s)": [1.81, 1.84], "C1–Ti(s)": [2.26, 2.31], "O2–Si(s)": [1.75], "O2–Ti(s)": [1.97]}, "own_bonds_Å": {"C1–O2": 1.74}, "bader_charge_e": -2.73, "bader_charges_e": {"C1": -1.6, "O2": -1.13}, "work_function_eV": {"clean": 4.68, "with_it": 4.73}, "d_band_centre_of_the_bonded_atoms_when_clean_eV": 1.08, "largest_move_of_a_slab_atom_Å": 0.98, "wavenumbers_cm-1": "294i 249 332 408 517 836", "structure_Å": "C1 0.00 0.00 0.20; O2 -1.24 1.10 0.71; Ti(s) -0.27 -1.10 -1.82; Ti(s) -0.50 1.90 -0.93; Si(s) 1.60 0.45 -0.53; Si(s) -1.76 -0.54 0.35"}}, "notes": ["No barrier was sought between the gas and its adsorbed state."], "notes_on_the_results": {"doubts": ["C* moves an atom of the slab by 1.31 Å, so it doesn't simply lie on the face as that was cut.", "The top moves an atom of the slab by 0.98 Å, so it doesn't simply lie on the face as that was cut."]}, "run_times": ["a search for a fragment's poses with the learned potential PET-MAD (74 atoms): 161 s on 16 vCPUs (Intel Xeon).", "a search for a step's saddles with the learned potential PET-MAD (74 atoms): 2,348 s on 16 vCPUs (Intel Xeon).", "rev-vdW-DF2 search for a saddle and its ends in our DFT code, with the learned potential PET-MAD choosing the steps (74 atoms): 997 s on 16 vCPUs (AMD EPYC).", "rev-vdW-DF2 relaxation of a slab in our DFT code (72 atoms): 25 s on 16 vCPUs (AMD EPYC).", "rev-vdW-DF2 single point on a slab in our DFT code, with a search for lower electronic states, 3 runs (72 to 74 atoms): 29 to 347 s each on 16 vCPUs (AMD EPYC, Intel Xeon).", "r²SCAN+rVV10 single point on a slab in our DFT code, with a search for lower electronic states, 2 runs (72 to 74 atoms): 90 to 120 s each on 16 vCPUs (AMD EPYC).", "optB88-vdW single point on a slab in our DFT code, with a search for lower electronic states, 2 runs (72 to 74 atoms): 30 to 69 s each on 16 vCPUs (AMD EPYC).", "RPBE single point on a slab in our DFT code, with a search for lower electronic states, 2 runs (72 to 74 atoms): 26 to 27 s each on 16 vCPUs (AMD EPYC).", "searches for saddles and their ends with a learned potential, and not DFT (74 atoms): 15 s on one shared H100.", "rev-vdW-DF2 force constants of an adsorbate by finite differences in our DFT code (74 atoms): 115 s on 16 vCPUs (AMD EPYC)."]}